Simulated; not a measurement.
{"property": "migration barrier, by several methods", "host": "Si2N2O", "host_structure": "orthorhombic", "defect": "interstitial Cl", "charge": -1, "unpaired_electrons": 0, "definition": "The highest point of the lowest path that was found on which the guest can travel without end in at least one direction, counted from the defect's lowest form (a form is a relaxed local minimum), at a fixed charge and spin. As for diffusion in equilibrium, the path needn't pass through that form, though a guest that starts there has to get out of it first. The guest may take a host atom's site while that atom stays beside it (within 3.3 Å for the lowest form, unless the path has a lower one, and about 4.7 Å on the way, or 0.3 Å more in the larger cell). It leaves out the energy to form the defect, and any trapping at others. That path is r²SCAN's, for travel along [0 0 1]. A rough first look in r²SCAN tried the charges +1 and −1. This one was taken as the lowest of those over part of the gap. It needn't be the stable one at a given Fermi level.", "in_every_method": "The structures are r²SCAN's, in fixed supercells on the host's r²SCAN lattice, and the other methods' values are at those. A method shares the doubts of those that it builds on. There is no zero-point, thermal or spin–orbit term, and the two functionals have no added dispersion term. The values are for supercells with no spin polarisation, and a state with opposite moments on two parts of the defect can be lower. A charged cell has a uniform background, and no correction, which would nearly cancel in a barrier.", "check_against_measurements": "The only measured barriers of interstitials in oxides were of H, Li and He in TiO₂, SnO₂ and In₂O₃. The methods agreed far better with each other than with those. The search can miss a lower form or path, which no later method would mend, and a measured barrier can include trapping or be along a harder direction.", "methods": [{"method": "r²SCAN", "program": "dft", "how": "Plane-wave PAW DFT, on the host's r²SCAN lattice, with the supercell fixed and all atoms free. Forms were relaxed from many starts and joined by climbing-image elastic bands, in r²SCAN at 420 eV, in 80 sites with one mean-value k-point. The search then went on from its low forms and hops in 240 sites with the Γ point. In all it took 89 relaxations and 35 bands in r²SCAN. r²SCAN's barrier is from single points on the deciding structures, at 520 eV with one mean-value k-point. Those runs were made earlier, and aren't among the times below.", "known_error": "It missed 5 measured barriers in oxides by 0.42 eV on average (at worst 1.16 too low).", "barrier_eV": 0.61}, {"method": "HSE06", "program": "dft", "how": "r²SCAN's value, plus the change from r²SCAN to HSE06 in self-consistent single points, in 80 sites at 520 eV with one mean-value k-point.", "known_error": "It missed 5 measured barriers in oxides by 0.44 eV on average (at worst 1.17 too low).", "barrier_eV": 0.58}, {"method": "RPA+ on r²SCAN's orbitals", "program": "dft", "how": "r²SCAN's value, plus the change from r²SCAN to exact exchange with random-phase correlation and a local short-range correction, evaluated once on r²SCAN's orbitals. That is for the whole cell of 80 sites at 500 eV, without the cores' correlation, at the one k-point (½, ½, 0).", "known_error": "It missed 5 measured barriers in oxides by 0.47 eV on average (at worst 1.16 too low). Another k-point moved its change by up to 0.24 eV in a test with a small gap, and by 0.03 or less in four others.", "barrier_eV": 0.62, "each_run_with_its_scf": ["8.3 minutes on 32 vCPUs, with 16 GiB", "16.6 minutes on 32 vCPUs, with 16 GiB"]}, {"method": "RPA+ on HSE06's orbitals", "program": "dft", "how": "HSE06's value, plus the change from HSE06 to exact exchange with random-phase correlation and a local short-range correction, evaluated once on HSE06's orbitals. That is for the whole cell of 80 sites at 500 eV, without the cores' correlation, at the one k-point (½, ½, 0).", "known_error": "It missed 5 measured barriers in oxides by 0.47 eV on average (at worst 1.16 too low). Other k-points moved its change by up to 0.05 eV in five hops in Si and Ge.", "barrier_eV": 0.62, "each_run_with_its_scf": ["11.1 minutes on 32 vCPUs, with 24 GiB", "10.0 minutes on 32 vCPUs, with 24 GiB"]}, {"method": "CCSD(T) embedded in RPA+", "program": "dft", "how": "The value in RPA+ on HSE06's orbitals, plus the change when coupled cluster with singles, doubles and perturbative triples replaces it for 80 electrons on and around 1 Cl, 3 O, 6 Si and 6 N, in the same cell and at the same k-point. It keeps about 8 to 11 virtual natural orbitals for each occupied one, with an MP2 correction for more. The rest of the crystal stays in RPA+.", "known_error": "It missed 5 measured barriers in oxides by 0.46 eV on average (at worst 1.13 too low). A larger region or more virtual orbitals moved it by up to 0.03 eV in five simple closed-shell hops.", "barrier_eV": 0.62, "each_run_with_its_scf_and_rpa": ["68.6 minutes on 60 vCPUs, with 44 GiB", "57.0 minutes on 60 vCPUs, with 44 GiB"]}], "warnings_in_those_runs": {"correlation_precision": "With these settings, the correlated method runs partly below double precision."}, "structures": {"about": "r²SCAN's places in the smaller cell, in Å, of the atoms near the change, at the minimum and then at the saddle, where like atoms are paired by nearness. The saddle needn't lie beside the minimum, so the arrows needn't show a single hop, and an atom's periodic image may be nearer to the guest than the place that is shown. A star marks CCSD(T)'s region.", "unit_cell_ang": [[8.884, 0.0, 0.0], [0.0, 5.501, 0.0], [0.0, 0.0, 4.856]], "supercell_ang": [[8.884, -5.501, 0.0], [8.884, 5.501, 0.0], [0.0, -5.501, 9.712]], "atoms": ["Cl* 0.00 0.00 0.00 → 0.00 -0.06 -1.02", "O* 0.00 -2.59 -0.59 → 0.00 -2.57 -0.37", "O* 0.00 1.17 -2.89 → 0.00 1.45 -3.19", "O* 0.00 1.17 2.41 → 0.00 1.10 2.05", "Si* 1.58 1.43 -2.65 → 1.54 1.43 -2.65", "Si* -1.59 1.43 -2.64 → -1.55 1.43 -2.65", "N* -2.10 1.63 -1.03 → -2.14 1.65 -1.03", "N* 2.10 1.63 -1.03 → 2.14 1.65 -1.04", "N* -2.50 -1.22 -0.97 → -2.56 -1.26 -0.94", "N* 2.50 -1.22 -0.97 → 2.56 -1.26 -0.94", "Si* 2.81 0.30 -0.20 → 2.85 0.30 -0.23", "Si* -2.82 0.30 -0.20 → -2.86 0.30 -0.23", "Si* 1.57 -2.47 -0.23 → 1.60 -2.49 -0.21", "Si* -1.57 -2.47 -0.23 → -1.60 -2.49 -0.21", "N* 2.54 0.20 1.50 → 2.47 0.17 1.45", "N* -2.54 0.20 1.50 → -2.48 0.17 1.45", "Si 1.58 1.41 2.27 → 1.57 1.41 2.22", "Si -1.59 1.41 2.27 → -1.58 1.41 2.22"]}, "run_times": ["r²SCAN single point, in the DFT code, 2 runs (81 atoms): 8 to 9 s each on 16 vCPUs (AMD EPYC, Intel Xeon).", "HSE06 single point, in the DFT code, 2 runs (81 atoms): 36 s each on 16 vCPUs (AMD EPYC).", "RPA+ single point on r²SCAN's orbitals, in the DFT code, 2 runs (81 atoms): 502 to 996 s each on 32 vCPUs (AMD EPYC).", "RPA+ single point on HSE06's orbitals, in the DFT code, 2 runs (81 atoms): 601 to 670 s each on 32 vCPUs (AMD EPYC).", "CCSD(T) within RPA+ single point on HSE06's orbitals, in the DFT code, 2 runs (81 atoms): 3,422 to 4,115 s each on 60 vCPUs (Intel Xeon)."]}